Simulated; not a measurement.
{"formula": "NaLi2IrCl6", "space_group": "R3", "property": "Bader charges", "method": {"name": "r²SCAN, with Bader's analysis of the density", "program": "our DFT code", "known_error": "In our tests on over 100 crystals, our DFT code's and VASP's mean charges of an element differed by 0.01 e in the median, and by about 0.3 e at most, in perchlorates, where our DFT code's match a calculation with all the electrons."}, "notes": ["A Bader charge is not an oxidation state: in a salt it's usually smaller, and in an alloy it also counts how the atoms share the space.", "Our own script averages the atoms' charges, and gives any maximum of the density on a bond between two like atoms of a non-metal or metalloid to those atoms.", "The values leave out spin–orbit coupling.", "The remaining notes are on the crystal's structure and ground state.", "In our tests on compounds of Rh, Ir, Pd, Pt or Au with oxygen or a halogen, the gap in r²SCAN was typically 30 to 50% narrower than HSE06's, which may itself be too wide.", "With spin–orbit coupling a gap in r²SCAN is usually too narrow, so it needn't be nearer the real one than the gap without."], "values": {"mean_charges_e": {"Na": 0.88, "Li": 0.92, "Ir": 1.07, "Cl": -0.63}, "mean_basin_volumes_Å3": {"Na": 9.0, "Li": 3.7, "Ir": 15.0, "Cl": 28.9}}, "structure": {"cell": {"a": 6.354, "c": 17.605}, "sites": [["Na", "3a", 0, 0, 0], ["Li", "3a", 0, 0, 0.1896], ["Li", "3a", 0, 0, 0.7046], ["Ir", "3a", 0, 0, 0.5123], ["Cl", "9b", 0.0251, 0.3514, 0.1042], ["Cl", "9b", 0.0499, 0.6883, 0.2594]], "relaxed_in": "r²SCAN", "starting_structure": "a calculated one from the Alexandria database"}, "ground_state": {"method": "r²SCAN", "program": "our DFT code", "energy_above_hull_meV_per_atom": 36, "magnetic_order": "none"}, "run_times": {"this_property": ["Our DFT code, r²SCAN single point with Bader charges (10 atoms, 6×6×6 k-mesh): 24 s on 4 vCPUs (Intel Xeon)."]}}